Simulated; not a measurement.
{"series": "Guests making the same hops into vacancies of amorphous TiSi, in which only the guest changes", "guest": "Bi", "host": "amorphous TiSi", "what": "One Bi atom on a site of Ti, hopping into a vacancy of that site's element beside it. A real glass needn't diffuse by vacancies, which can close up, above all when it's warm.", "method": "Plane-wave PAW DFT in our DFT code, in neutral cells at the host's own lattice, with a Gaussian smearing of 0.1 eV and no vibrational terms. r²SCAN relaxed the atoms to about 0.025 eV/Å, and ran climbing-image elastic bands to 0.06, at the one k-point (¼, ¼, ¼) and without the program's default test that a top has only one unstable direction. Its energies are single points with a search for lower electronic states, on a shifted 2×2×2 mesh, with a smooth cutoff centred on 510 eV, and are extrapolated to no smearing. PBEsol and RPBE have the same structures, scaled to the host's volume in that functional, with no relaxation or search of their own, so a very low barrier can come out negative. They start from r²SCAN's state, or for a foreign guest from V to Ni afresh, with a moment on it.", "search": "The learned potential PET-MAD-S 1.6 tried 24 random vacancies, each with up to three of its nearest like atoms. 23 stayed open at both ends of a hop with a barrier, and each took its easiest such hop. r²SCAN ran 12 of them for the host's own atom, and these are among those that it confirmed. So they aren't a fair sample of all its sites, and probably favour that atom over a guest. A guest starts from that atom's band. The potential also relaxed three bowed paths for it, and r²SCAN ran the lowest that went another way, if that was about as low. Other neighbours' hops, and the vacancy's way back round the guest, weren't tried.", "definitions": "The substitution energy is that of exchanging a host atom for the guest, with both elements as reservoirs. It and the binding count from any lower state to which the host relaxed once its atom was put back (host_settled_by_eV). A vacancy's formation energy is against its own element too. The binding is positive where the guest makes the vacancy cheaper to form. The barrier is the path's top over its start. The activation over the host's own atom is the guest's barrier, less that atom's on the same hop and less the binding. An element's reference is its crystal, relaxed in each functional: rhombohedral Bi; hexagonal close-packed Ti. A rate is (kT/h) exp(−barrier/kT), with that prefactor assumed, for a guest that is already at the start. It ignores the hop back, and so is no rate of diffusion. Neighbours lie within 0.45 Å of the sum of the two covalent radii. Charges and volumes are Bader's, and are null where the program warned of unstable basins at or beside the guest, and for Be, whose charges proved erratic. Moments are Hirshfeld's, and in a host that is otherwise no magnet a small one on the cell alone may be an artefact. atoms_near lists those within 3.6 Å of the guest, by their x, y and z from it in Å. band is at the one k-point, and gives each image's distance of the guest from its start in Å, and its energy in eV. Of the other bands, an unfinished one was usually stopped as too high, so its top is no saddle, and one to no well ends under 0.05 eV below its top. band's_warnings are the program's own codes. estimated_change_at_a_relaxed_volume_eV comes from the pressures and the bulk modulus, and isn't included in any value.", "lab_check": "This sort of host hasn't been checked. In metallic glasses, changes between guests in the main method's mean activation over the host's own atom missed those in measured activation energies of diffusion by 105% of their size.", "known_errors": "Sites differ, and one guest's barriers in one host scatter by a median 60% of their mean. A missed path leaves a barrier too high. Twice as many bowed paths from another seed moved 48 barriers by a mean of 0.000 eV (0.0% of their mean size). Going from the one k-point to the mesh moved 1309 barriers of voids and vacancies by a mean of 0.05 eV (5% of their mean size), and a 3×3×3 mesh then moved 16 voids' barriers by a mean of 0.02 eV (1% of their mean size). VASP's r²SCAN, on the same structures, differed from 23 barriers by a mean of 0.005 eV (0.5% of their mean size). The test of a top's order left 13 voids' barriers unchanged, 12 of them in metallic glasses. Three more, in trial cells of nitrides, gave no comparison, as the repeat found a lower start. No larger cell was tried.", "the_host": {"cells": "3 periodic cells with no surface, chosen from four or five for a low energy and no strong Bragg peak, though so small a cell can be partly ordered or demixed. Learned potentials quenched them from the melt (NEP89, under 1 GPa, at about 2, 10 and 30 K/ps). The learned PET-MAD-S 1.6 annealed each briefly and kept whichever of 450 or more local disturbances, swaps of unlike atoms among them, lowered it, and r²SCAN relaxed it to about zero stress. Such a glass can still settle further, and a deposited film can be more porous, less pure or crystalline.", "atoms_in_a_cell": {"Si": 54, "Ti": 54}, "in_r²SCAN_without_spin": {"density_g_cm3": 4.21, "one_cell's_rough_bulk_modulus_GPa": 140, "states_at_the_Fermi_level_per_eV_and_atom": 0.58, "mean_Bader_charges_e": {"Si": -1.16, "Ti": 1.16}}}, "over_the_hops": {"on_Ti_sites": {"substitution_energy_eV": {"count": 4, "mean": {"r²SCAN": 3.04, "PBEsol": 2.71, "RPBE": 2.8}, "r²SCAN's_range": [2.4, 4.37], "r²SCAN's_standard_error": 0.45, "methods'_agreement_beyond_0.05_eV": {"on_each_member's_sign": {"agree": 4, "disagree": 0}, "on_each_pair's_order": {"agree": 5, "disagree": 0, "too_close_to_tell": 1}}}, "binding_to_the_vacancy_eV": {"count": 4, "mean": {"r²SCAN": 0.17, "PBEsol": 0.22, "RPBE": 0.22}, "r²SCAN's_range": [-0.21, 0.79], "r²SCAN's_standard_error": 0.22, "methods'_agreement_beyond_0.05_eV": {"on_each_member's_sign": {"agree": 2, "disagree": 0, "too_close_to_tell": 2}, "on_each_pair's_order": {"agree": 5, "disagree": 0, "too_close_to_tell": 1}}}, "barrier_eV": {"count": 2, "mean": {"r²SCAN": 0.31, "PBEsol": 0.32, "RPBE": 0.27}, "r²SCAN's_range": [0.14, 0.49], "r²SCAN's_standard_error": 0.17, "methods'_agreement_beyond_0.05_eV": {"on_each_member's_sign": {"agree": 2, "disagree": 0}, "on_each_pair's_order": {"agree": 1, "disagree": 0}}}, "activation_over_the_host's_own_atom_eV": {"count": 2, "mean": {"r²SCAN": -0.55, "PBEsol": -0.6, "RPBE": -0.58}, "r²SCAN's_range": [-0.99, -0.1], "r²SCAN's_standard_error": 0.45, "methods'_agreement_beyond_0.05_eV": {"on_each_member's_sign": {"agree": 2, "disagree": 0}, "on_each_pair's_order": {"agree": 1, "disagree": 0}}}}}, "hops": [{"hop": 1, "cell": 1, "between_sites_of": "Ti", "barrier_eV": {"r²SCAN": 0.49, "PBEsol": 0.5, "RPBE": 0.43}, "end_over_start_eV": {"r²SCAN": 0.19, "PBEsol": 0.17, "RPBE": 0.16}, "substitution_energy_eV": {"r²SCAN": 2.4, "PBEsol": 2.21, "RPBE": 2.26}, "binding_to_the_vacancy_eV": {"r²SCAN": -0.21, "PBEsol": -0.11, "RPBE": -0.11}, "activation_over_the_host's_own_atom_eV": {"r²SCAN": -0.1, "PBEsol": -0.22, "RPBE": -0.17}, "barrier_of_the_host's_own_atom_eV": {"r²SCAN": 0.79, "PBEsol": 0.83, "RPBE": 0.7}, "vacancy's_formation_energy_with_no_guest_eV": {"r²SCAN": 2.57, "PBEsol": 2.69, "RPBE": 2.38}, "log10_of_the_hop's_rate_per_s": {"100 °C": {"r²SCAN": 6.3, "PBEsol": 6.2, "RPBE": 7.1, "spread": 0.9}, "400 °C": {"r²SCAN": 9.5, "PBEsol": 9.4, "RPBE": 9.9, "spread": 0.5}}, "in_r²SCAN": {"with_no_vacancy": {"distance_from_the_site_Å": 0.1, "neighbours": {"Si": {"count": 3, "shortest_Å": 3.03, "mean_Å": 3.03}, "Ti": {"count": 7, "shortest_Å": 2.69, "mean_Å": 2.98}}, "charge_e": -0.42, "volume_Å³": 23.9, "moment_μB": 0.0}, "at_the_start": {"neighbours": {"Si": {"count": 4, "shortest_Å": 2.91, "mean_Å": 3.0}, "Ti": {"count": 6, "shortest_Å": 2.79, "mean_Å": 3.0}}, "charge_e": -0.28, "volume_Å³": 24.6, "moment_μB": 0.0, "atoms_near": "Ti 1.66 1.30 1.83; Ti -1.40 -1.63 -1.82; Ti -0.07 1.72 -2.33; Si 2.25 1.59 -0.94; Ti -0.24 -0.93 2.84; Si -1.43 1.32 2.31; Si 0.26 -2.99 -0.36; Si 1.90 -1.94 1.36; Ti -2.98 0.26 0.71; Si -1.87 -2.19 1.21; Si -1.72 2.59 -0.48; Si -2.62 0.65 -1.85; Si 0.41 -0.56 -3.34; Ti 0.67 3.37 0.19"}, "at_the_top": {"neighbours": {"Si": {"count": 4, "shortest_Å": 2.75, "mean_Å": 2.87}, "Ti": {"count": 5, "shortest_Å": 2.79, "mean_Å": 3.16}}, "charge_e": -0.09, "volume_Å³": 26.0, "moment_μB": 0.0, "atoms_near": "Si 1.28 -1.30 2.06; Si 1.55 2.27 -0.36; Ti -2.17 -1.06 -1.41; Si -0.35 0.08 -2.92; Si -1.15 -2.75 0.26; Ti -0.80 2.34 -1.82; Ti 0.96 1.86 2.26; Si 1.96 -2.59 -0.21; Ti 0.79 -2.22 -2.48; Ti -0.90 -0.29 3.30; Si -1.67 2.02 2.37; Si -2.61 -1.54 1.91"}, "moving_most_across_the_top": "the guest", "at_the_end": {"neighbours": {"Si": {"count": 4, "shortest_Å": 2.64, "mean_Å": 2.85}, "Ti": {"count": 5, "shortest_Å": 2.79, "mean_Å": 3.01}}, "charge_e": -0.29, "volume_Å³": 25.9, "moment_μB": 0.0}, "jump_Å": 2.09, "neighbours_left_behind": 4, "other_atoms_that_moved_over_1_Å": ["Si 1.1", "Ti 1.0"], "band": [[0.0, 0.0], [0.2, 0.1], [0.5, 0.3], [1.1, 0.51], [1.5, 0.42], [1.7, 0.34], [1.9, 0.18], [2.1, 0.09]], "moved_with_spin": false, "rise_in_the_cell's_pressure_from_start_to_top_GPa": 0.04, "estimated_change_at_a_relaxed_volume_eV": {"barrier": 0.0}}}, {"hop": 2, "cell": 1, "between_sites_of": "Ti", "no_barrier": "From both sites the guest relaxed to within 1 Å of one place, so it makes no hop between them.", "doubts": ["At the start, the guest lies over 1 Å from its place in the hop of the host's own atom."], "substitution_energy_eV": {"r²SCAN": 4.37, "PBEsol": 3.97, "RPBE": 3.96}, "binding_to_the_vacancy_eV": {"r²SCAN": 0.79, "PBEsol": 0.87, "RPBE": 0.8}, "barrier_of_the_host's_own_atom_eV": {"r²SCAN": 0.69, "PBEsol": 0.48, "RPBE": 0.59}, "vacancy's_formation_energy_with_no_guest_eV": {"r²SCAN": 2.22, "PBEsol": 2.21, "RPBE": 2.04}, "in_r²SCAN": {"with_no_vacancy": {"distance_from_the_site_Å": 0.8, "neighbours": {"Si": {"count": 4, "shortest_Å": 2.67, "mean_Å": 2.8}, "Ti": {"count": 5, "shortest_Å": 2.85, "mean_Å": 2.97}}, "charge_e": -0.19, "volume_Å³": 22.7, "moment_μB": 0.0}, "at_the_start": {"neighbours": {"Si": {"count": 5, "shortest_Å": 2.64, "mean_Å": 2.84}, "Ti": {"count": 4, "shortest_Å": 2.81, "mean_Å": 3.07}}, "charge_e": 0.0, "volume_Å³": 23.3, "moment_μB": 0.0, "atoms_near": "Si 0.77 2.45 -0.60; Si 0.61 -2.37 1.37; Ti -0.20 -2.48 -1.30; Si 0.16 -0.23 -2.85; Ti 0.02 1.97 2.10; Si 0.98 -0.38 2.69; Si -2.31 1.13 1.57; Si -2.49 -1.84 0.24; Ti -1.43 -0.99 2.71; Ti 2.77 1.44 1.22; Si 3.04 0.61 -1.33; Ti -1.91 2.99 -0.16; Si -2.18 -0.54 -2.78"}}}, {"hop": 3, "cell": 2, "between_sites_of": "Ti", "doubts": ["Some of these results are doubtful; see the notes after them."], "barrier_eV": {"r²SCAN": 0.14, "PBEsol": 0.14, "RPBE": 0.11}, "end_over_start_eV": {"r²SCAN": 0.19, "PBEsol": 0.35, "RPBE": 0.23}, "substitution_energy_eV": {"r²SCAN": 2.72, "PBEsol": 2.33, "RPBE": 2.56}, "binding_to_the_vacancy_eV": {"r²SCAN": 0.05, "PBEsol": 0.07, "RPBE": 0.11}, "activation_over_the_host's_own_atom_eV": {"r²SCAN": -0.99, "PBEsol": -0.98, "RPBE": -0.99}, "barrier_of_the_host's_own_atom_eV": {"r²SCAN": 1.09, "PBEsol": 1.05, "RPBE": 1.0}, "vacancy's_formation_energy_with_no_guest_eV": {"r²SCAN": 1.97, "PBEsol": 2.03, "RPBE": 1.84}, "log10_of_the_hop's_rate_per_s": {"100 °C": {"r²SCAN": 11.0, "PBEsol": 11.0, "RPBE": 11.4, "spread": 0.4}, "400 °C": {"r²SCAN": 12.1, "PBEsol": 12.1, "RPBE": 12.3, "spread": 0.2}}, "in_r²SCAN": {"with_no_vacancy": {"distance_from_the_site_Å": 0.2, "neighbours": {"Si": {"count": 4, "shortest_Å": 2.79, "mean_Å": 2.87}, "Ti": {"count": 8, "shortest_Å": 2.81, "mean_Å": 3.06}}, "charge_e": -0.37, "volume_Å³": 23.5, "moment_μB": 0.0}, "at_the_start": {"neighbours": {"Si": {"count": 4, "shortest_Å": 2.82, "mean_Å": 2.88}, "Ti": {"count": 7, "shortest_Å": 2.79, "mean_Å": 3.12}}, "charge_e": -0.15, "volume_Å³": 24.0, "moment_μB": 0.0, "atoms_near": "Ti 1.10 0.27 2.55; Ti -2.74 -0.57 -0.08; Si -1.25 -1.43 -2.09; Si 2.25 0.48 -1.63; Si -2.05 2.01 0.09; Si -1.44 -0.94 2.45; Si 2.61 1.46 0.64; Ti 0.37 2.92 1.08; Ti 2.87 -1.23 0.50; Ti 0.19 0.41 -3.19; Ti 1.36 -1.97 -2.15; Si -1.39 2.17 -2.26; Si -1.07 1.71 2.81; Ti 1.00 2.92 -1.64; Si 1.28 -3.35 0.30"}, "at_the_top": {"neighbours": {"Si": {"count": 3, "shortest_Å": 2.81, "mean_Å": 2.86}, "Ti": {"count": 5, "shortest_Å": 2.77, "mean_Å": 3.01}}, "charge_e": -0.1, "volume_Å³": 24.0, "moment_μB": 0.0, "cell's_moment_μB": 0.6, "atoms_near": "Ti -2.75 -0.08 -0.29; Ti 1.05 0.73 2.47; Si -1.30 -1.04 -2.26; Si -1.49 -0.41 2.43; Si 2.16 0.88 -1.70; Ti 2.84 -0.78 0.42; Ti 1.30 -1.56 -2.26; Si 2.48 1.91 0.51; Si -2.13 2.38 0.07; Si 1.33 -2.91 0.31; Si 1.52 -1.78 2.47; Si -1.26 2.35 -2.14; Ti 0.20 0.76 -3.37; Ti 0.31 3.41 0.91"}, "moving_most_across_the_top": "the guest", "at_the_end": {"neighbours": {"Si": {"count": 4, "shortest_Å": 2.66, "mean_Å": 2.82}, "Ti": {"count": 5, "shortest_Å": 2.88, "mean_Å": 3.04}}, "charge_e": -0.28, "volume_Å³": 25.6, "moment_μB": 0.0}, "jump_Å": 1.6, "neighbours_left_behind": 5, "other_atoms_that_moved_over_1_Å": ["Ti 1.0"], "band": [[0.0, 0.0], [0.3, 0.08], [0.5, 0.12], [0.9, 0.08], [1.1, 0.06], [1.4, 0.1], [1.6, 0.08]], "band's_warnings": ["neb_end_point"], "moved_with_spin": false, "rise_in_the_cell's_pressure_from_start_to_top_GPa": 0.11, "estimated_change_at_a_relaxed_volume_eV": {"barrier": 0.0}}, "notes_on_the_results": {"doubts": ["The end lies under 0.05 eV below the top, on the band or in the single points, so the guest may fall straight back.", "At the end, the guest lies over 1 Å from its place in the hop of the host's own atom."]}}, {"hop": 4, "cell": 3, "between_sites_of": "Ti", "no_barrier": "From both sites the guest relaxed to within 1 Å of one place, so it makes no hop between them.", "substitution_energy_eV": {"r²SCAN": 2.67, "PBEsol": 2.32, "RPBE": 2.43}, "binding_to_the_vacancy_eV": {"r²SCAN": 0.05, "PBEsol": 0.03, "RPBE": 0.09}, "barrier_of_the_host's_own_atom_eV": {"r²SCAN": 1.08, "PBEsol": 1.18, "RPBE": 1.02}, "vacancy's_formation_energy_with_no_guest_eV": {"r²SCAN": 2.47, "PBEsol": 2.56, "RPBE": 2.29}, "in_r²SCAN": {"with_no_vacancy": {"distance_from_the_site_Å": 0.5, "neighbours": {"Si": {"count": 4, "shortest_Å": 2.74, "mean_Å": 2.87}, "Ti": {"count": 6, "shortest_Å": 2.85, "mean_Å": 3.13}}, "charge_e": -0.06, "volume_Å³": 23.7, "moment_μB": 0.0}, "at_the_start": {"neighbours": {"Si": {"count": 2, "shortest_Å": 2.77, "mean_Å": 2.77}, "Ti": {"count": 5, "shortest_Å": 2.92, "mean_Å": 3.19}}, "charge_e": 0.07, "volume_Å³": 25.1, "moment_μB": 0.0, "atoms_near": "Si 0.05 -1.29 2.44; Si 2.09 1.79 0.31; Ti -2.06 0.37 2.04; Si -1.34 -2.51 -1.07; Si -1.66 -0.66 -2.52; Ti 0.97 -2.99 -0.01; Ti 3.14 -0.48 0.07; Ti 0.91 1.27 2.81; Si 1.94 -1.51 -2.11; Si -2.92 1.44 -0.26; Si 0.89 2.61 -1.85; Si 0.30 0.15 -3.45; Ti -1.86 -2.56 1.49"}}}], "run_times": ["r²SCAN relaxations and elastic bands in our DFT code, for a hop into a vacancy, 4 runs (107 atoms): 23 to 32 s each on one H200.", "searches for lower electronic states, and single points in r²SCAN, PBEsol and RPBE, in our DFT code, 6 runs (107 to 108 atoms): 31 to 106 s each on one H200.", "a search for paths on the learned potential PET-MAD-S 1.6, 4 runs (107 atoms): 60 to 548 s each on 4 vCPUs (AMD EPYC, Intel Xeon).", "r²SCAN relaxations and elastic bands in our DFT code, for a hop into a vacancy, 4 runs (107 atoms): 16 to 26 s each on one H100.", "searches for lower electronic states, and single points in r²SCAN, PBEsol and RPBE, in our DFT code, 9 runs (107 to 108 atoms): 32 to 105 s each on one H100.", "r²SCAN relaxations in our DFT code, of a guest on the host's site, 4 runs (108 atoms): 120 to 232 s each on 8 vCPUs (AMD EPYC 9755).", "r²SCAN relaxation of an element's crystal in our DFT code, 2 runs (2 atoms): 12 to 18 s each on 8 vCPUs (AMD EPYC).", "PBEsol relaxation of an element's crystal in our DFT code, 2 runs (2 atoms): 8 to 12 s each on 8 vCPUs (AMD EPYC).", "RPBE relaxation of an element's crystal in our DFT code, 2 runs (2 atoms): 8 to 13 s each on 8 vCPUs (AMD EPYC)."]}